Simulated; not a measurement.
{"formula": "BaPd4Ag8", "space_group": "I4/mmm", "property": "Bader charges", "method": {"name": "r²SCAN, with Bader's analysis of the density", "program": "our DFT code", "known_error": "In our tests on over 100 crystals, our DFT code's and VASP's mean charges of an element differed by 0.01 e in the median, and by about 0.3 e at most, in perchlorates, where our DFT code's match a calculation with all the electrons."}, "notes": ["Sites are numbered by element in the order of the structure's list, and are given only where an element's atoms differ by 0.05 e or more.", "A Bader charge is not an oxidation state: in a salt it's usually smaller, and in an alloy it also counts how the atoms share the space.", "Our own script averages the atoms' charges, and gives any maximum of the density on a bond between two like atoms of a non-metal or metalloid to those atoms.", "Electrons between the atoms, as in an electride, count as an atom's unless the density has a maximum there."], "values": {"mean_charges_e": {"Ba": 1.33, "Pd": -0.32, "Ag": 0.0}, "charges_of_unlike_sites_e": {"Ag1": 0.06, "Ag2": -0.06}, "mean_basin_volumes_Å3": {"Ba": 24.2, "Pd": 18.0, "Ag": 18.4}}, "structure": {"cell": {"a": 9.417, "c": 5.487}, "sites": [["Ba", "2a", 0, 0, 0], ["Pd", "8f", 0.25, 0.25, 0.25], ["Ag", "8i", 0.3514, 0, 0], ["Ag", "8j", 0.2709, 0.5, 0]], "relaxed_in": "r²SCAN", "starting_structure": "a calculated one from the Alexandria database"}, "ground_state": {"method": "r²SCAN", "program": "our DFT code", "energy_above_hull_meV_per_atom": 21, "magnetic_order": "none"}, "run_times": {"this_property": ["Our DFT code, r²SCAN single point with Bader charges (13 atoms, 360 k-points): 43 s on 4 vCPUs (AMD EPYC)."]}}